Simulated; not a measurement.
{"formula": "NbRuSb", "space_group": "F-43m", "property": "core-level binding energy in X-ray photoemission", "of": {"line": "Ru 3d5/2"}, "method": {"name": "HSE06 without the valence electrons' spin–orbit coupling, with a core electron taken out of one atom in a supercell of 24 atoms, and the valence electrons relaxed (ΔSCF)", "program": "dft", "known_error": "In our tests without moments, this calculation in HSE06 put 15 measured lines of elements past Ti too low by 0.4 to 2.8 eV, so only differences between one element's crystals should be set against measurements."}, "notes": ["The hole leaves the supercell charged. The DFT code adds 0.13 eV for its periodic images, with the electrons' permittivity of 20.2 that it gives in r²SCAN.", "Counted from the valence band's top, an energy tells as much of that top as of the atom's charge, and a spectrum that is counted from the Fermi level would lie higher.", "If the valence band's top is mainly of the p states of Sb, spin–orbit coupling would raise it, and the energy with it, by tenths of an eV.", "The energies are the calculation's own, with no measured line to set their scale. In the supercell, the DFT code's search for a lower state of the electrons was off. Satellites, vibrations and surfaces are left out."], "caution": "The crystal's structure or ground state is in some doubt; see the notes after the results.", "values": {"binding_energy_from_the_valence_band_top_eV": 277.44, "counted_from": "the valence band's top"}, "structure": {"cell": {"a": 6.162}, "sites": [["Nb", "4a", 0, 0, 0], ["Ru", "4c", 0.25, 0.25, 0.25], ["Sb", "4b", 0.5, 0.5, 0.5]], "relaxed_in": "r²SCAN", "starting_structure": "a calculated one from the Materials Project"}, "ground_state": {"method": "r²SCAN", "program": "dft", "energy_above_hull_meV_per_atom": 0, "magnetic_order": "none"}, "notes_on_the_results": {"notes": ["The same calculation in plain r²SCAN gives 279.58 eV. Part of that difference is the core's own, and alike in all of the element's crystals.", "The remaining notes are on the crystal's structure and ground state.", "Without spin–orbit coupling, a narrow gap in r²SCAN of a compound of Sb, Te, Hg or Tl can be too wide as well as too narrow."]}, "run_times": {"this_property": ["HSE06 single point (3 atoms, 128 k-points): 6 s on 16 vCPUs (AMD EPYC).", "r²SCAN DFPT permittivity and Born charges with their ground state (3 atoms, 8×8×8 k-mesh, further k-points of its own for the field's response): 17 s on 4 vCPUs (AMD EPYC).", "pydefect, image-charge correction: 2 s on 4 vCPUs (AMD EPYC).", "HSE06 ΔSCF core-level binding energy from a ground state and a spin-polarised core-hole run (24 atoms, 16 k-points): 5.2 min on 16 vCPUs (AMD EPYC).", "r²SCAN single point (3 atoms, 128 k-points): 3 s on 4 vCPUs (AMD EPYC).", "r²SCAN ΔSCF core-level binding energy from a ground state and a spin-polarised core-hole run (24 atoms, 16 k-points): 26 s on 16 vCPUs (AMD EPYC).", "Together these used 94 vCPU-minutes."]}}